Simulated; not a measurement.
{"formula": "CuAlSnSe4", "space_group": "I-4", "property": "point defect", "of": {"defect": "Ga on Sn's site"}, "method": {"name": "r²SCAN+rVV10 supercell at one k-point, searched from several starting structures in PBEsol, corrected for its size, and set against HSE06's band edges", "program": "VASP 6.6.1, with our DFT code for the band edges and the permittivity, and pydefect 0.10.1 for the correction", "known_error": "Twenty-four acceptors' levels were 0.26 eV from measured ones on average, and mostly too deep; formation energies were 0.5 eV off for Schottky and Frenkel pairs, nearly all in halides, and a like calculation of neutral oxygen vacancies was 0.8 eV off."}, "notes": ["Charges from +1 to −1 were calculated, in a supercell of 56 atoms whose images lie 11.1 Å apart. There, at one mean-value k-point, away from Γ, VASP relaxed seven defect structures with PBEsol, and then, with r²SCAN+rVV10, the best at each charge that the defect held. A relaxation stops, often at its first step in the second functional, once it is predicted to gain under 4 meV more in the first or 8 meV in the second, and that gain is counted. One that runs out of steps may have up to 50 meV left. The size correction (after Kumagai and Oba) uses a static permittivity of 10.0 to 11.6 by axis.", "Only the nearest neighbours are listed, so longer bonds may be left out.", "The remaining notes are on the crystal's structure and ground state.", "r²SCAN+rVV10 puts Cu's and Ag's filled d levels too high, so such a compound's gap is typically 0.6 to 1.1 eV too narrow, and can close."], "structure": {"cell": {"a": 5.561, "c": 11.12}, "sites": [["Cu", "2a", 0, 0, 0], ["Al", "2b", 0, 0, 0.5], ["Sn", "2c", 0, 0.5, 0.25], ["Se", "8g", 0.2257, 0.2719, 0.6244]], "relaxed_in": "r²SCAN+rVV10", "starting_structure": "a calculated one from the Materials Project"}, "values": {"host_band_gap_eV": 1.59, "stable_charges": [0, -1], "transition_levels": [{"charges": "0/-1", "above_valence_band_eV": 0.07, "below_conduction_band_eV": 1.52, "kind": "shallow acceptor"}], "formation_energy_with_fermi_level_at_valence_band_top_eV": {"0": 0.78, "-1": 0.85}, "formation_energy_with_fermi_level_in_mid_gap_eV": 0.06, "growth_for_these_energies": {"favours_the_defect": "most", "chemical_potentials_from_elements_at_0_K_eV": {"Ga": -1.78, "Sn": -1.33}, "in_equilibrium_with": ["the phases into which the crystal would decompose, in its place", "elemental Se", "solid SnSe₂ from the Materials Project", "solid CuAlSe₂ from the Materials Project", "solid CuAl₅Se₈ (structure by analogy)", "solid CuGaSe₂ from the Materials Project"]}}, "ground_state": {"method": "r²SCAN+rVV10", "program": "our DFT code", "energy_above_hull_meV_per_atom": 11, "magnetic_order": "none"}, "notes_on_the_results": {"notes": ["Aligned by the mean electrostatic potential, HSE06's valence-band top lies 0.49 eV below r²SCAN+rVV10's, and its conduction-band bottom 0.18 eV above r²SCAN+rVV10's, whose gap is 0.92 eV with the supercell's settings. These values leave out spin–orbit coupling, which narrows the ground state's gap by 0.04 eV. Unless it is said below, a deep level stays put while those edges move, so its depth changes by that edge's shift.", "The level (0/−1) is shallow: no deeper state of its hole was found by a search that began in PBEsol, and a hydrogen-like model with a calculated band mass of 0.57 free-electron masses binds it by roughly 0.07 eV.", "At a charge of −1, it has 4 Se at 2.43 Å, where Sn had 4 Se at 2.56 Å.", "These energies put the crystal 11 meV per atom above its competing phases of other formulas, which is within the functional's error, so it is taken as level with them, which narrows the chemical potentials' range or fixes them.", "With the Fermi level less than 0.73 eV below the conduction-band bottom its energy is below zero, so it would form until it had pushed the Fermi level back."]}, "run_times": {"this_property": ["Our DFT code, r²SCAN single point, 2 runs (7 atoms): 9 s (4×4×4 k-mesh) and 14 s (245 k-points) on 4 vCPUs (AMD EPYC).", "Our DFT code, r²SCAN single point with band energies, 2 runs (7 atoms, 128 k-points): 9 s (bands at 3 k-points) and 23 s (bands at 126 k-points) on 4 vCPUs (AMD EPYC).", "Our DFT code, HSE06 single point with band energies (7 atoms, 5×5×5 k-mesh, bands at 2 k-points): 74 s on 16 vCPUs (Intel Xeon).", "Our DFT code, r²SCAN single point with band energies (7 atoms, 128 k-points, bands at 4 k-points): 13 s on 4 vCPUs (Intel Xeon).", "Our DFT code, r²SCAN DFPT Γ-point phonons, permittivity and Born charges with their ground state (7 atoms, 128 k-points, 432-point k-mesh for the density and further k-points of its own for the field's response): 2.2 min on 16 vCPUs (Intel Xeon).", "pydefect, finite-size charge corrections, 6 runs: 2 to 3 s each on 4 vCPUs, summing to 13 s.", "Its runs, timed or not, include those on the perfect crystal, and any on an element, but not those behind its hull of competing phases."]}}